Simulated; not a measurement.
{"series": "on several surfaces: first Ta(NtBu)(NEt₂)₃ binds at X–H and loses NEt₂ as HNEt₂; and in this step the grafted group loses NEt₂ as HNEt₂ to another X–H", "what_changes": "the surface", "about": "These values are gathered from the members' own records, and the series may have further members that aren't given here. A pair of members is compared in the methods that have both. The methods disagree on it if two put it in opposite orders, each by more than any stated margin, and it's otherwise too close to tell if one is within that margin. Signs are counted likewise. A percentage is null where the mean size is within the margin. Agreement between methods doesn't show that they're right.", "quantities": [{"quantity": "the barrier from the lowest earlier minimum on the surface to the saddle, in eV", "methods_and_checks": ["Plane-wave PAW DFT on slabs in VASP 6.6.1, with no zero-point terms. A learned potential proposed the structures, r²SCAN+rVV10 converged them, and any other method is a single point on those. This sort of step missed our check against measurements. Against 4 measured apparent activation energies, of silanes with silica's OH and of water with Al–CH₃, with zero-point terms added, r²SCAN+rVV10 was off by 0.27 eV on average (31% of their mean size), and too low in 2. On the same structures the error was 0.26 eV (30%) in HSE06-D3(BJ), 0.28 eV (33%) in rev-vdW-DF2, 0.48 eV (56%) in RPBE. Of 5 differences over 0.3 eV between those cases, r²SCAN+rVV10 had the right sign in 3, and was off by 0.45 eV (55%) on average. One reference was measured in supercritical CO₂, and one is our slope through two measured rates. No barrier of a metal precursor, or on a nitride, was checked. As a rough test of energies, one molecule's ligand exchanges in r²SCAN+rVV10 released this share of a whole cycle's measured heat, which includes the film's condensation: 72% for Al₂O₃. These checks, and any counts of repeated searches, are from calculations in our DFT code, another code. On our DFT code's structures for 81 cases, VASP's barriers and energies differed from that code's by a mean 0.016 eV in r²SCAN+rVV10 (1.4% of their mean size), by 0.009 eV or less in HSE06-D3(BJ) and RPBE (under 1%), and by 0.031 eV in rev-vdW-DF2 (3%). In the 38 quickest of 64 cases that were repeated whole, r²SCAN+rVV10's values differed by a median 0.013 eV (1%). But three of those searches ended with another path or site, and had values up to fourfold, or 1.5 eV, apart. RPBE has no dispersion term, so can put a state that dispersion binds, as it does a large adsorbed molecule, far too high. The methods' agreement is therefore also counted without it."], "members": [{"member": "hydroxylated monoclinic HfO₂(001), with 7.6 bridging OH per nm²", "note": "Its own record lists a doubt. Its largest rise ends at a product far above its lowest.", "r²SCAN+rVV10": 1.18, "HSE06-D3(BJ)": 1.15, "rev-vdW-DF2": 1.0, "RPBE": 0.56}, {"member": "hydroxylated α-Al₂O₃(0001), with 15.3 bridging OH per nm²", "note": "Its own record lists a doubt. Its largest rise ends at a product far above its lowest.", "r²SCAN+rVV10": 0.11, "HSE06-D3(BJ)": 0.14, "rev-vdW-DF2": 0.07, "RPBE": 0.13}], "agreement": {"margin": 0.03, "all methods but RPBE": {"on_each_member's_sign": {"agree": 2, "disagree": 0}, "on_each_pair's_order": {"agree": 1, "disagree": 0}}, "all methods": {"on_each_member's_sign": {"agree": 2, "disagree": 0}, "on_each_pair's_order": {"agree": 1, "disagree": 0}}, "HSE06-D3(BJ) against r²SCAN+rVV10": {"on_each_member's_sign": {"agree": 2, "disagree": 0}, "on_each_pair's_order": {"agree": 1, "disagree": 0}, "mean_difference": 0.0, "mean_absolute_difference_as_percent_of_the_mean_size": 4.7, "mean_absolute_difference_in_changes_between_members_as_percent_of_their_mean_size": 5.6}, "rev-vdW-DF2 against r²SCAN+rVV10": {"on_each_member's_sign": {"agree": 2, "disagree": 0}, "on_each_pair's_order": {"agree": 1, "disagree": 0}, "mean_difference": -0.11, "mean_absolute_difference_as_percent_of_the_mean_size": 17.1, "mean_absolute_difference_in_changes_between_members_as_percent_of_their_mean_size": 13.1}, "RPBE against r²SCAN+rVV10": {"on_each_member's_sign": {"agree": 2, "disagree": 0}, "on_each_pair's_order": {"agree": 1, "disagree": 0}, "mean_difference": -0.3, "mean_absolute_difference_as_percent_of_the_mean_size": 49.6, "mean_absolute_difference_in_changes_between_members_as_percent_of_their_mean_size": 59.8}}}, {"quantity": "the largest rise on the whole way from the reactants to the products, any desorption included, in eV", "methods_and_checks": ["Plane-wave PAW DFT on slabs in VASP 6.6.1, with no zero-point terms. A learned potential proposed the structures, r²SCAN+rVV10 converged them, and any other method is a single point on those. This sort of step missed our check against measurements. Against 4 measured apparent activation energies, of silanes with silica's OH and of water with Al–CH₃, with zero-point terms added, r²SCAN+rVV10 was off by 0.27 eV on average (31% of their mean size), and too low in 2. On the same structures the error was 0.26 eV (30%) in HSE06-D3(BJ), 0.28 eV (33%) in rev-vdW-DF2, 0.48 eV (56%) in RPBE. Of 5 differences over 0.3 eV between those cases, r²SCAN+rVV10 had the right sign in 3, and was off by 0.45 eV (55%) on average. One reference was measured in supercritical CO₂, and one is our slope through two measured rates. No barrier of a metal precursor, or on a nitride, was checked. As a rough test of energies, one molecule's ligand exchanges in r²SCAN+rVV10 released this share of a whole cycle's measured heat, which includes the film's condensation: 72% for Al₂O₃. These checks, and any counts of repeated searches, are from calculations in our DFT code, another code. On our DFT code's structures for 81 cases, VASP's barriers and energies differed from that code's by a mean 0.016 eV in r²SCAN+rVV10 (1.4% of their mean size), by 0.009 eV or less in HSE06-D3(BJ) and RPBE (under 1%), and by 0.031 eV in rev-vdW-DF2 (3%). In the 38 quickest of 64 cases that were repeated whole, r²SCAN+rVV10's values differed by a median 0.013 eV (1%). But three of those searches ended with another path or site, and had values up to fourfold, or 1.5 eV, apart. RPBE has no dispersion term, so can put a state that dispersion binds, as it does a large adsorbed molecule, far too high. The methods' agreement is therefore also counted without it."], "members": [{"member": "hydroxylated monoclinic HfO₂(001), with 7.6 bridging OH per nm²", "note": "Its own record lists a doubt. Its largest rise ends at a product far above its lowest.", "r²SCAN+rVV10": 1.74, "HSE06-D3(BJ)": 1.7, "rev-vdW-DF2": 1.58, "RPBE": 0.56}, {"member": "hydroxylated α-Al₂O₃(0001), with 15.3 bridging OH per nm²", "note": "Its own record lists a doubt. Its largest rise ends at a product far above its lowest.", "r²SCAN+rVV10": 1.96, "HSE06-D3(BJ)": 1.88, "rev-vdW-DF2": 1.79, "RPBE": 0.13}], "agreement": {"margin": 0.03, "all methods but RPBE": {"on_each_member's_sign": {"agree": 2, "disagree": 0}, "on_each_pair's_order": {"agree": 1, "disagree": 0}}, "all methods": {"on_each_member's_sign": {"agree": 2, "disagree": 0}, "on_each_pair's_order": {"agree": 0, "disagree": 1}}, "HSE06-D3(BJ) against r²SCAN+rVV10": {"on_each_member's_sign": {"agree": 2, "disagree": 0}, "on_each_pair's_order": {"agree": 1, "disagree": 0}, "mean_difference": -0.06, "mean_absolute_difference_as_percent_of_the_mean_size": 3.2, "mean_absolute_difference_in_changes_between_members_as_percent_of_their_mean_size": 18.2}, "rev-vdW-DF2 against r²SCAN+rVV10": {"on_each_member's_sign": {"agree": 2, "disagree": 0}, "on_each_pair's_order": {"agree": 1, "disagree": 0}, "mean_difference": -0.165, "mean_absolute_difference_as_percent_of_the_mean_size": 8.9, "mean_absolute_difference_in_changes_between_members_as_percent_of_their_mean_size": 4.5}, "RPBE against r²SCAN+rVV10": {"on_each_member's_sign": {"agree": 2, "disagree": 0}, "on_each_pair's_order": {"agree": 0, "disagree": 1}, "mean_difference": -1.5, "mean_absolute_difference_as_percent_of_the_mean_size": 81.4, "mean_absolute_difference_in_changes_between_members_as_percent_of_their_mean_size": 295.5}}}, {"quantity": "the reaction energy, in eV", "methods_and_checks": ["Plane-wave PAW DFT on slabs in VASP 6.6.1, with no zero-point terms. A learned potential proposed the structures, r²SCAN+rVV10 converged them, and any other method is a single point on those. This sort of step missed our check against measurements. Against 4 measured apparent activation energies, of silanes with silica's OH and of water with Al–CH₃, with zero-point terms added, r²SCAN+rVV10 was off by 0.27 eV on average (31% of their mean size), and too low in 2. On the same structures the error was 0.26 eV (30%) in HSE06-D3(BJ), 0.28 eV (33%) in rev-vdW-DF2, 0.48 eV (56%) in RPBE. Of 5 differences over 0.3 eV between those cases, r²SCAN+rVV10 had the right sign in 3, and was off by 0.45 eV (55%) on average. One reference was measured in supercritical CO₂, and one is our slope through two measured rates. No barrier of a metal precursor, or on a nitride, was checked. As a rough test of energies, one molecule's ligand exchanges in r²SCAN+rVV10 released this share of a whole cycle's measured heat, which includes the film's condensation: 72% for Al₂O₃. These checks, and any counts of repeated searches, are from calculations in our DFT code, another code. On our DFT code's structures for 81 cases, VASP's barriers and energies differed from that code's by a mean 0.016 eV in r²SCAN+rVV10 (1.4% of their mean size), by 0.009 eV or less in HSE06-D3(BJ) and RPBE (under 1%), and by 0.031 eV in rev-vdW-DF2 (3%). In the 38 quickest of 64 cases that were repeated whole, r²SCAN+rVV10's values differed by a median 0.013 eV (1%). But three of those searches ended with another path or site, and had values up to fourfold, or 1.5 eV, apart. RPBE has no dispersion term, so can put a state that dispersion binds, as it does a large adsorbed molecule, far too high. The methods' agreement is therefore also counted without it."], "members": [{"member": "hydroxylated monoclinic HfO₂(001), with 7.6 bridging OH per nm²", "note": "Its own record lists a doubt. Its largest rise ends at a product far above its lowest.", "r²SCAN+rVV10": 1.03, "HSE06-D3(BJ)": 0.92, "rev-vdW-DF2": 0.88, "RPBE": -0.87}, {"member": "hydroxylated α-Al₂O₃(0001), with 15.3 bridging OH per nm²", "note": "Its own record lists a doubt. Its largest rise ends at a product far above its lowest.", "r²SCAN+rVV10": 0.2, "HSE06-D3(BJ)": 0.15, "rev-vdW-DF2": 0.15, "RPBE": -1.22}], "agreement": {"margin": 0.03, "all methods but RPBE": {"on_each_member's_sign": {"agree": 2, "disagree": 0}, "on_each_pair's_order": {"agree": 1, "disagree": 0}}, "all methods": {"on_each_member's_sign": {"agree": 0, "disagree": 2}, "on_each_pair's_order": {"agree": 1, "disagree": 0}}, "HSE06-D3(BJ) against r²SCAN+rVV10": {"on_each_member's_sign": {"agree": 2, "disagree": 0}, "on_each_pair's_order": {"agree": 1, "disagree": 0}, "mean_difference": -0.08, "mean_absolute_difference_as_percent_of_the_mean_size": 13.0, "mean_absolute_difference_in_changes_between_members_as_percent_of_their_mean_size": 7.2}, "rev-vdW-DF2 against r²SCAN+rVV10": {"on_each_member's_sign": {"agree": 2, "disagree": 0}, "on_each_pair's_order": {"agree": 1, "disagree": 0}, "mean_difference": -0.1, "mean_absolute_difference_as_percent_of_the_mean_size": 16.3, "mean_absolute_difference_in_changes_between_members_as_percent_of_their_mean_size": 12.0}, "RPBE against r²SCAN+rVV10": {"on_each_member's_sign": {"agree": 0, "disagree": 2}, "on_each_pair's_order": {"agree": 1, "disagree": 0}, "mean_difference": -1.66, "mean_absolute_difference_as_percent_of_the_mean_size": 269.9, "mean_absolute_difference_in_changes_between_members_as_percent_of_their_mean_size": 57.8}}}]}